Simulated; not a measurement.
{"formula": "Dy5Ni2In4", "space_group": "Pbam", "property": "electric field gradients and quadrupole couplings", "method": {"name": "r²SCAN", "program": "our DFT code", "known_error": "In our tests on 74 crystals, 83 quadrupole couplings of various elements lay typically 10% from the measured ones, and within 25% four times in five, though small ones can be far off."}, "notes": ["The gradients are for atoms at rest. Vzz is the tensor's principal value of largest size. A coupling is the size of eQVzz/h, for the isotope's tabulated quadrupole moment Q (Stone, IAEA, INDC(NDS)-0833, 2021). A site's number counts its element's sites in the structure's order.", "Spin–orbit coupling is left out, which can move the gradients at and beside In. In our tests it moved some heavy elements' by next to nothing, and Bi's in Bi₂Se₃ by over half.", "The gradient at Ni is less sure than the known error says. In our repeats of gradients over 0.3 × 10²¹ V/m² that passed our other checks, our DFT code's and VASP's sizes differed by over a quarter at 17 of 48 sites of Ni and 12 of 44 of Ir, against 4% of all others.", "In our tests on five metals of lanthanides with 4f in the core, each relaxed in both codes, our DFT code's and VASP's gradients at atoms other than the lanthanide and Pt differed by up to a quarter, and small ones and their asymmetries by more.", "Any hyperfine field from the 4f moments of Dy is left out.", "The remaining notes are on the crystal's structure and ground state.", "Dy is calculated as trivalent, with its 4f electrons held in the core, so their moment and levels are left out. Its PAW file is pslibrary's, regenerated with an added f projector that was set by agreement with VASP."], "caution": "Some of these results are doubtful; see the notes after them.", "values": {"sites": {"Dy1": {"Vzz_1e21_V_per_m2": null}, "Dy2": {"Vzz_1e21_V_per_m2": null}, "Dy3": {"Vzz_1e21_V_per_m2": null}, "Ni": {"Vzz_1e21_V_per_m2": 5.95, "asymmetry": 0.38, "isotope": "61Ni", "quadrupole_coupling_size_MHz": 23.3, "highest_NQR_line_MHz": 11.9}, "In1": {"Vzz_1e21_V_per_m2": -10.2, "asymmetry": 0.42, "Vzz_axis": "towards a neighbouring Ni", "isotope": "115In", "quadrupole_coupling_size_MHz": 190, "highest_NQR_line_MHz": 31.3}, "In2": {"Vzz_1e21_V_per_m2": -9.82, "asymmetry": 0.4, "Vzz_axis": "towards a neighbouring Ni", "isotope": "115In", "quadrupole_coupling_size_MHz": 183, "highest_NQR_line_MHz": 30.2}}}, "structure": {"cell": {"a": 7.918, "b": 17.843, "c": 3.585}, "sites": [["Dy", "2a", 0, 0, 0], ["Dy", "4g", 0.116, 0.4126, 0], ["Dy", "4g", 0.246, 0.2223, 0], ["Ni", "4h", 0.0243, 0.3046, 0.5], ["In", "4h", 0.0712, 0.8479, 0.5], ["In", "4h", 0.2073, 0.5705, 0.5]], "relaxed_in": "r²SCAN", "starting_structure": "a calculated one from the Materials Project"}, "ground_state": {"method": "r²SCAN", "program": "our DFT code", "energy_above_hull_meV_per_atom": 2, "magnetic_order_without_4f_moments": "none"}, "notes_on_the_results": {"notes": ["In 10²¹ V/m², Vzz comes out as +6.09 (asymmetry 0.65) at Dy1, +2.9 (asymmetry 0.92) at Dy2 and +10.5 (asymmetry 0.31) at Dy3. That isn't given as a value, since the 4f electrons are frozen as a round shell, which leaves out their own gradient.", "By Löwdin's projections, In1's p orbital along the axis of Vzz holds 0.92 electrons, and the two across it 0.76 each on average; In2's p orbital along the axis of Vzz holds 0.90 electrons, and the two across it 0.76 each on average. These counts move charge from anions to cations, so they compare only between sites with like neighbours, and to about 0.03 electron. In our tests an imbalance of under 0.2 electron followed the gradient poorly.", "At Ni, a coarser mesh of k-points may change the gradient by up to a quarter, or by 0.04 × 10²¹ V/m² where it is small.", "Where the asymmetry is near 1, Vzz's sign and axis say little."]}, "run_times": {"this_property": ["Our DFT code, r²SCAN single point with electric field gradients, 2 runs (22 atoms): 27 s (180 k-points) and 48 s (360 k-points) on 16 vCPUs (AMD EPYC).", "Our DFT code, r²SCAN single point (22 atoms, 180 k-points): 30 s on 16 vCPUs (AMD EPYC).", "Together these used 28 vCPU-minutes."]}}